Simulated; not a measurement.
{"formula": "HfFe2Pd9", "space_group": "P4/mmm", "property": "magnetocrystalline anisotropy and orbital moments", "method": {"name": "r²SCAN with spin–orbit coupling, in the projected form, by second variation, summed by tetrahedra", "program": "dft", "known_error": "On 20 ferromagnetic metals in our tests, given their measured structures and orders, it had the measured easy direction for 16 and the anisotropy constant within a factor of two for 10, but another order can reverse its sign. r²SCAN has no unique form for spins that can tilt. On 60 random magnets with small cells, in the DFT code but with smearing, older PAW data and coarser k-meshes, the spin–orbit part in its multicollinear form, which we trust less, differed from the projected form's by a median of 21%, and had the other sign for 6. In the projected form, second variation came within 10% of self-consistent runs for 56 of the 58 of those that had both."}, "notes": ["With so heavy an element, second variation can be a third off a self-consistent result.", "The anisotropy is for 0 K, and includes the dipolar energy. We haven't tested the orbital moments against measurements.", "An element's sites are numbered as they come in the structure.", "The remaining notes are on the crystal's structure and ground state.", "r²SCAN puts the magnetic metals Cr, Fe and Co too low in energy beside many of their compounds, so one that has been made can seem unstable, most of all where that element is among its competing phases.", "r²SCAN can give a metal moments that are too large, or that the real one lacks, and can choose the wrong order."], "values": {"anisotropy_constant_MJ_per_m3": -0.14, "anisotropy_energy_meV_per_magnetic_atom": -0.077, "easy_plane_at_right_angles_to": "c", "direction_is_clear_of_the_k_point_error": true, "field_that_turns_it_out_of_the_plane_T": 0.59, "spin_magnetisation_T": 0.59, "orbital_moments_μB": {"spins along c": {"Fe": 0.07, "Pd1": 0.004, "Pd2": 0.039, "Pd3": 0.035, "Pd4": 0.016}, "spins along a": {"Fe": 0.069, "Pd1": 0.006, "Pd2": 0.04, "Pd3": 0.033, "Pd4": 0.016}}}, "structure": {"cell": {"a": 3.913, "c": 11.678}, "sites": [["Hf", "1a", 0, 0, 0], ["Fe", "2g", 0, 0, 0.3391], ["Pd", "1c", 0.5, 0.5, 0], ["Pd", "2e", 0, 0.5, 0.5], ["Pd", "2h", 0.5, 0.5, 0.3358], ["Pd", "4i", 0, 0.5, 0.1723]], "relaxed_in": "r²SCAN", "starting_structure": "a calculated one from the Alexandria database"}, "ground_state": {"method": "r²SCAN", "program": "dft", "energy_above_hull_meV_per_atom": 11, "magnetic_order": "ferromagnetic"}, "notes_on_the_results": {"notes": ["Spin–orbit coupling is added to the collinear state by second variation. In r²SCAN the spin moments within atomic spheres are Fe 3.63, Pd1 0.06, Pd2 0.37, Pd3 0.31, Pd4 0.16 μB. The magnetic atoms are taken to be those of Fe.", "The spins lie in the plane at right angles to c. Along c they cost 0.077 meV per magnetic atom more, so K = −0.139 MJ/m³, to within about 0.045 from the k-points and how they are summed.", "In meV per magnetic atom, the energy along a less that along c is made of −0.047 from spin–orbit coupling in second variation with smearing, +0.004 from removing the smearing and −0.034 from the dipolar fields between the atoms (without a sample's shape). Half the change in each element's spin–orbit energy is Hf −0.045, Fe +0.044, Pd −0.047. That splits what two elements cause together equally between them, and would add up to the first part if second order were exact.", "Orbital moments are means over a site's atoms, projected on orthogonalised (Löwdin) atomic orbitals, in second variation, and positive where parallel to the atom's spin.", "As a magnet it has no easy axis, and so no magnetic hardness.", "The dipolar part is summed over the spin density of the run without spin–orbit coupling. It leaves out each atom's field on itself, taking an atom to be all the points that lie nearest to it.", "In its projected form, r²SCAN sees the spin density only along the direction that is being tested, so a tilt of the spins away from that direction has no exchange field.", "The finest k-mesh has 1,600 points. The directions' energies are summed on it by tetrahedra, which have no smearing but converge more slowly with the k-mesh. The density, the spin and orbital moments and the elements' shares have a Gaussian smearing of 0.1 eV. The PAW data and the cutoff, of 561 eV, are the defaults of the DFT code."]}, "run_times": {"this_property": ["r²SCAN single point (12 atoms, 200 k-points, spin-polarised): 25 s on 4 vCPUs (Intel Xeon).", "NumPy and SciPy, dipolar sum over the spin density: 5 s on 4 vCPUs (Intel Xeon).", "r²SCAN single point with force-theorem magnetic anisotropy, continued from the converged state (12 atoms, 200 k-points, 1,600-point k-mesh for the non-self-consistent bands, spin-polarised): 3.8 min on 4 vCPUs (Intel Xeon).", "Together these used 17 vCPU-minutes."]}}